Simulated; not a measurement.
{"formula": "RhIrZnIn", "space_group": "F-43m", "property": "orbital make-up of the electronic states", "method": {"name": "r²SCAN, with Löwdin's projections of the states", "program": "our DFT code", "known_error": "In our tests on 61 crystals, our DFT code and VASP agreed within 0.05 eV on a centre and 1 point on a share nine times in ten, but another choice of orbitals often changes a share by 10 to 60% of itself, and typically moves a centre by 0.1 eV, or by 0.3 for an early metal's d and 0.7 for a metal's p."}, "notes": ["Our DFT code projects the states on free atoms' orbitals, made orthogonal by Löwdin's method, and our own script averages over energy, so counts and shares are approximate.", "A shell's centre is the mean energy of the middle 80% of its filled states, over all its element's atoms, and its marks are the means around their 10% and 90% points. Its count includes its share of the bonds, so a formally empty shell has one too.", "In our tests against measurement (in arXiv:1505.05245 and arXiv:2007.11150), r²SCAN put the d states of Zn and Cd 1.6 to 3.2 eV too high.", "Energies are from the Fermi level, and states are counted down to −12 eV, or −17 for Zn 3d, In 5s and In 5p. A shell may have gaps between its marks, so its centre is a mean and needn't be a level. Weight in a distant band can pull a mark far out, and the centre too.", "Densities of states are of both spins, and are converged to about 5%, except beside narrow peaks and in dips. Those at the Fermi level are averaged over about 0.1 eV, so beside a steep edge they take in its tail.", "The rest of the states lies in shells that aren't named, such as most elements' outer s, or in no orbital, as between the atoms. Most metals' empty p shells aren't projected on, so their neighbours' counts and shares take in part of that weight.", "These states are calculated without spin–orbit coupling, which would split In 5p and Ir 5d."], "values": {"filled_shells": {"Rh 4d": {"electrons_per_atom": 8.5, "centre_eV": -2.17, "lower_mark_eV": -4.5, "upper_mark_eV": -0.8}, "Ir 5d": {"electrons_per_atom": 8.3, "centre_eV": -2.32, "lower_mark_eV": -4.8, "upper_mark_eV": -0.8}, "Zn 3d": {"electrons_per_atom": 10.0, "centre_eV": -6.99, "lower_mark_eV": -7.2, "upper_mark_eV": -6.2}, "In 5s": {"electrons_per_atom": 1.2, "centre_eV": -6.74, "lower_mark_eV": -8.8, "upper_mark_eV": -3.0}, "In 5p": {"electrons_per_atom": 2.3, "centre_eV": -4.02, "lower_mark_eV": -7.2, "upper_mark_eV": -1.3}}, "states_at_the_fermi_level_per_eV_per_atom": 0.28, "mean_states_per_eV_per_atom_in_ranges_from_the_fermi_level": {"−1.5 to 0 eV": 1.02, "−0.3 to 0 eV": 0.31, "0 to 0.3 eV": 0.26, "0 to 1.5 eV": 0.32}, "shares_at_the_fermi_level_percent": {"Ir 5d": 37, "Rh 4d": 37, "In 5p": 12, "In 5s": 2, "Zn 3d": 1, "the rest": 11}, "states_at_the_fermi_level_per_eV_per_atom_of_its_element": {"Rh 4d": 0.41, "Ir 5d": 0.41, "Zn 3d": 0.012, "In 5s": 0.025, "In 5p": 0.13}}, "structure": {"cell": {"a": 6.221}, "sites": [["Rh", "4a", 0, 0, 0], ["Ir", "4b", 0.5, 0.5, 0.5], ["Zn", "4c", 0.25, 0.25, 0.25], ["In", "4d", 0.75, 0.75, 0.75]], "relaxed_in": "r²SCAN", "starting_structure": "a calculated one from the Alexandria database"}, "ground_state": {"method": "r²SCAN", "program": "our DFT code", "energy_above_hull_meV_per_atom": 35, "magnetic_order": "none"}, "notes_on_the_results": {"notes": ["Within 1.5 eV of the Fermi level the density of states, per eV and atom and averaged over about 0.1 eV, is highest (2.02) at −1.05 eV. It stays above half of that from −1.38 to −0.68 eV. Within 1.5 eV of the Fermi level it is lowest (0.15) at +0.55 eV."]}, "run_times": {"this_property": ["Our DFT code, r²SCAN single point with density of states (4 atoms, 10×10×10 k-mesh, 18×18×18 k-mesh for the density of states): 20 s on 4 vCPUs (AMD EPYC)."]}}